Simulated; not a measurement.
{"formula": "Tm2S3", "space_group": "Ia-3", "property": "an insulator's quasiparticle gap, as photoemission measures it", "method": {"name": "a repeat of G₀W₀, starting from the crystal as relaxed in r²SCAN", "program": "Our DFT code for the ground state", "settings": {"start": "r²SCAN"}, "as_run": ["VASP couldn't repeat G₀W₀ from r²SCAN. VASP has no PAW file for GW of Tm."], "the_first_calculation_in_general": "One step of many-body perturbation theory corrects a starting functional's band edges for screened exchange and correlation. Excitons, phonons and spin–orbit coupling, which usually lower absorption edges, are left out. Started from r²SCAN it averaged 0.1 eV above 24 simple solids' measured gaps, and started from HSE06 0.3, scattering by 0.2. From r²SCAN, shallow filled d levels left gaps too narrow, by 1.4 eV in CuCl and 0.5 in ZnO, probably partly because our basis is incomplete. Our DFT code calculates the quasiparticle levels. Our own scripts extrapolate them in plane waves and k-points, interpolate the corrections onto the crystal's denser bands, and for heavy atoms may estimate spin–orbit coupling from its effect in r²SCAN.", "caveats": ["Our PAW files hold the 4f electrons of Tm in the core, as those of a trivalent ion, so its 4f moments and levels are left out unless a method treats that shell by name."]}, "structure": {"cell": {"a": 12.488}, "sites": [["Tm", "8a", 0, 0, 0], ["Tm", "24d", 0.2981, 0, 0.25], ["S", "48e", 0.0892, 0.1434, 0.6335]], "relaxed_in": "r²SCAN", "starting_structure": "a measured one from the Crystallography Open Database"}, "values": {}, "notes_on_the_results": {"notes": ["VASP couldn't repeat G₀W₀ from r²SCAN. VASP has no PAW file for GW of Tm."]}}